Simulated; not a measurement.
{"formula": "Ga2O3", "space_group": "C2/m", "property": "a calculation that gave no result", "of": {"calculation": "a search for hops in a learned potential", "settings": {"ion": "O", "by": "interstitial"}}, "method": {"name": "a search for hops in a learned potential, for the crystal as relaxed in r²SCAN", "program": "UPET 0.3.1, and the DFT code"}, "notes": ["The remaining notes are on the crystal's structure and ground state.", "The gap in r²SCAN is typically 20 to 30% too narrow, by our tests."], "structure": {"cell": {"a": 12.257, "b": 3.039, "c": 5.808, "beta": 103.8}, "sites": [["Ga", "4i", 0.0905, 0, 0.2948], ["Ga", "4i", 0.3413, 0, 0.1855], ["O", "4i", 0.1642, 0, 0.6091], ["O", "4i", 0.1733, 0, 0.0635], ["O", "4i", 0.4963, 0, 0.7562]], "relaxed_in": "r²SCAN", "starting_structure": "a measured one from the Crystallography Open Database"}, "ground_state": {"method": "r²SCAN", "program": "dft", "energy_above_hull_meV_per_atom": 0, "magnetic_order": "none"}, "notes_on_the_results": {"notes": ["No barrier is given for interstitial O, since the search in the learned potential failed to reach the saddle of a hop that may decide the barrier, and a second search, in PET-OMat, gave no sound path either. So DFT had no sound path to calculate. The search ran in the learned potential PET-MAD, in a supercell of 60 atoms that repeats every 8.7 Å, with the crystal's lattice held. The interstitial and its saddles were then relaxed again in a cell of 300 atoms (14.8 Å), whose energies are given. The potential has no notion of charge. The interstitial can rest in several forms. Form A is at (0.21, 0.22, 0.58), with 1 Ga at 1.90 Å and 1 O at 1.44 Å. Form B, which is 0.05 eV higher, is at (0.28, 0.50, 0.49), with 1 Ga at 1.87 Å and 1 O at 1.46 Å. Form C, which is 0.23 eV higher, is at (0.62, 0.32, 0.07), with 2 Ga at 1.87 to 1.96 Å and 1 O at 1.42 Å. Form D, which is 0.33 eV higher, is at (0.19, 0.00, 0.21), with 2 Ga at 1.85 to 1.94 Å and 1 O at 1.42 Å. Energies are counted from the interstitial's lowest form. The interstitial's lowest hops are one from form C to form C, in which 2 atoms move together, by 0.81 and 0.81 Å, with its saddle at 0.69 eV; one from form A to form D, in which 2 atoms move together, by 2.46 and 0.90 Å, at 1.14 eV; one from form A to form A, in which 2 atoms move together, by 2.43 and 2.43 Å, at 1.18 eV; one from form C to form D, in which 2 atoms move together, by 2.76 and 2.31 Å, at 1.32 eV; one from form A to form D, in which 2 atoms move together, by 3.00 and 0.82 Å, at 1.69 eV. Of 40 candidate hops, 6 were followed to a saddle. As the potential relaxes them, without DFT, the hops that it followed to a saddle cross the crystal along b at 1.18 eV, which is at best an upper limit. That figure doesn't count as a value. Halfway along, and roughly relaxed by the potential in the smaller cell, 2 hops whose saddles weren't reached lie at 0.02 eV and 0.03 eV. The search broke down there, so that is no result. Every barrier, place, length and energy here, but the perfect crystal's, comes from structures that the learned potential relaxed and DFT didn't. Fixed settings of the search for hops, unless a run says otherwise: BFGS relaxes the defect's forms to 0.015 eV/Å or for 150 steps, whichever comes first. A band starts with 5 to 9 images between its ends, and has springs of 1 eV/Å² and the improved tangent. FIRE moves it to 0.3 eV/Å or for 25 steps, and then, with its top image climbing and looser limits for the others, to 0.04 eV/Å or for 80 steps. A band that passes a resting place is split there. A top image that hasn't settled is then moved on its own, by BFGS. A hop is given up if its ends relax to other places, if over 0.12 eV/Å is left on its top image, or if an atom jumps over 2.2 Å between images. In a larger cell BFGS relaxes each form and saddle to 0.01 eV/Å or for 110 steps, with a saddle kept from moving along its band. Any band still running 120 minutes into the search is stopped, and so is any relaxation at 180 minutes. Within one search, any second potential only recalculates the energies, with no atom moved, and its figures aren't given here."]}, "run_times": {"this_calculation": ["The learned potential PET-MAD, relaxations and nudged elastic bands for an interstitial's hops (61 atoms, at least 6 paths, minima and saddles relaxed again with 301 atoms): 77 min on 16 vCPUs (AMD EPYC).", "The learned potential PET-OMat, relaxations and nudged elastic bands for an interstitial's hops (61 atoms, at least 17 paths, minima and saddles relaxed again with 301 atoms): 69 min on 16 vCPUs (AMD EPYC).", "Together these used 39 vCPU-hours."]}}